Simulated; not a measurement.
{"property": "adsorption energy", "adsorbate": "SiCl4", "adsorbate_name": "silicon tetrachloride", "adsorbate_formula": "Cl4Si", "surface": "bare rutile GeO₂(110)", "series": ["Adsorption of the chlorosilanes on bare rutile GeO₂(110), changing the number of Cl", "Adsorption of the compounds MCl4 on bare rutile GeO₂(110), changing the central atom M", "Adsorption of SiCl4 on the bare (110) faces of rutile oxides, changing the metal"], "definition": "The energy of the slab with one adsorbate, less those of the relaxed clean slab and the free adsorbate, so that a negative one means binding. It has no zero-point, thermal or spin–orbit term.", "method": "Plane-wave PAW DFT, with a dipole correction and Gaussian smearing of 0.01 eV, extrapolated to none. r²SCAN+rVV10 relaxed the slabs at a cutoff of 570 eV with the Γ point. rev-vdW-DF2, RPBE-D3, HSE06-D3 and ωB97M-V are self-consistent single points on those structures, at 510 eV (570 for ωB97M-V). D3 is the dftd3 library's, with zero damping for RPBE and Becke–Johnson damping for HSE06. The free adsorbate is in a box, at Γ. The DFT code's cutoffs are the middle of a smooth edge, and its single points have its search for lower electronic states. The slab's runs have no spin, and that with the adsorbate was tested for a magnetic state.", "slab": "The slab was cut from the bulk crystal, with 4 trilayers, of which the lowest 2 are held. Its back is bare and relaxed. Its cell has 96 O and 48 Ge, and one adsorbate on one side, which is 0.93 per nm².", "search": "The learned potential PET-MAD with D3 and another learned potential proposed poses from 208 starts and 48 further moves. DFT took a few steps in 12 trials, and went on to relax 3. The search was for the whole molecule, and didn't look for its reactions, whose products may lie much lower. Starts were put in contact, so a barrier may lie between the gas and a structure here.", "known_errors": "Against 25 measured energies of small molecules on bare MgO, TiO₂ and ZnO, r²SCAN+rVV10 passed our check. It missed them by 0.12 eV on average (20% of their mean), always binding too strongly, and changes between like cases by 0.08 eV (23%). The other methods' errors in the energies were 9% in rev-vdW-DF2, 17% in RPBE-D3, 24% in HSE06-D3 and 19% in ωB97M-V. None of those adsorbates had Cl or Si, so this case counts as unchecked. In 76 adsorptions of molecules on silicon and, less often, its oxide and nitride, mostly weak ones, the mean differences from our values corrected to CCSD(T) were 8% (0.05 eV) for r²SCAN+rVV10, 10% for rev-vdW-DF2, 12% for ωB97M-V, 15% for RPBE-D3 and 17% for HSE06-D3. In 70 random cases, two searches that were at least as thorough as this one differed by over 0.05 eV in five (by up to 1.2 eV, or about 50%), and in a sixth only one of them found a minimum with the molecule whole. So a lower structure is missed in a few per cent or more. In 25 cases, 1.3 to 2 times the area moved the energy by 0.02 eV on average (1%), and 0.19 at most. In 27 cases on nine crystalline faces, a slab half as thick again moved it by 0.01 eV on average (1%) and 0.08 at most, but on rutile TiO₂(110) the thickness moved it by up to 0.3 eV (12%).", "notes": ["Binding on this face changes with the number of layers. On the bare slab, split water is bound about 0.1 eV (7%) more weakly than with five or six."], "adsorption_energy_eV": {"r²SCAN+rVV10": -0.72, "rev-vdW-DF2": -0.58, "RPBE-D3": -0.5, "HSE06-D3": -0.81, "ωB97M-V": -0.81}, "agreement": "The 5 functionals agree on the sign. They span 0.31 eV, or 43% of r²SCAN+rVV10's value.", "lower_product_from_another_start": {"about": "So in r²SCAN+rVV10 the whole adsorbate is at best metastable. The barrier to this wasn't calculated and may be high, and other products may lie lower.", "binding": "It is split into Cl3Si (bonded to the surface's O) and Cl (bonded to the surface's Ge). Within the adsorbate 1 Si–Cl bond opened.", "energy_from_the_same_zero_eV": {"r²SCAN+rVV10": -1.95, "rev-vdW-DF2": -1.62, "RPBE-D3": -1.43, "HSE06-D3": -2.08, "ωB97M-V": -2.11}}, "log10_of_the_desorption_rate_per_s": {"about": "Only an estimate, which takes the binding energy for the barrier. Its prefactor of 1e16 per second is assumed, and could be off by two or three powers of ten. Each 0.1 eV of error in the energy is about another, and r²SCAN+rVV10 mostly binds too strongly, so the true rate is probably higher, and may lie outside the range. A reaction may come first.", "150 °C": {"r²SCAN+rVV10": 7, "range_over_the_functionals": [6, 10]}, "300 °C": {"r²SCAN+rVV10": 10, "range_over_the_functionals": [9, 12]}}, "in_r²SCAN+rVV10": {"geometry": {"about": "A bond here is a distance within 0.4 Å of the sum of two covalent radii, or 0.3 Å with H.", "binding": "No atom of it is within bonding distance of the surface, and it has no ordinary hydrogen bond.", "pair_that_comes_nearest_to_a_bond_ang": {"adsorbate Cl to surface Ge": 2.98}, "height_of_its_lowest_Cl_over_the_outermost_O_ang": 1.54, "its_most_changed_bonds_free_and_adsorbed_ang": {"Si–Cl": [[2.022, 1.998], [2.022, 2.043], [2.022, 2.041], [2.022, 2.013]]}, "largest_move_in_the_slab_but_for_H_ang": {"Ge": 0.03}, "shortest_distance_to_its_periodic_images_ang": 7.99}, "parts_of_the_energy_eV": {"straining_the_slab": 0.03, "straining_the_adsorbate": 0.02, "joining_the_two_in_those_shapes": -0.77}, "rVV10's_term_within_the_whole_eV": -0.43, "bader_charges_e": {"net_on_the_adsorbate's_atoms": 0.08}, "dipole_of_the_free_adsorbate_debye": 0.0, "shift_of_the_vacuum_level_on_adsorption_eV": -0.68, "vibrations": {"about": "Harmonic and unscaled. The slab is fixed. Modes against the surface are rough, and those under 100 cm⁻¹ aren't listed.", "free_per_cm": [614, 611, 611, 416, 218, 218, 218, 145, 145], "adsorbed_per_cm": [637, 608, 569, 414, 225, 225, 209, 156, 146], "change_of_zero_point_energy_on_adsorption_eV": 0.02}, "other_relaxed_structures": [{"binding": "No atom of it is within bonding distance of the surface, and it has no ordinary hydrogen bond.", "energy_from_the_same_zero_eV": -0.58}], "structure": {"about": "In Å, from the slab's nearest atom, with z along the outward normal.", "cell_ang": [[10.619, 0.0, 0.0], [3.333, 10.083, 0.0], [0.0, 0.0, 33.0]], "adsorbate": ["Si -1.45 -0.45 4.04", "Cl -0.84 -1.28 5.77", "Cl -2.46 -1.88 2.99", "Cl -2.61 1.14 4.38", "Cl 0.21 0.08 2.97"], "nearest_atoms_of_the_slab": ["Ge 0.00 0.00 0.00", "Ge -2.33 -1.68 0.00", "O 1.85 -0.09 0.26", "O -2.82 -3.47 0.26", "O 0.49 1.78 0.25", "O -4.18 -1.59 0.25", "O -4.14 0.83 1.43", "O -1.82 2.51 1.43", "O -0.48 -1.78 0.24", "O -1.84 0.10 0.25", "O -0.51 -4.20 1.43", "O 1.82 -2.52 1.43"]}}, "orbital_levels_from_the_vacuum_eV": {"about": "A thin slab's edges differ from a thick crystal's, and may be those of either face. An empty level within 1.2 eV of the vacuum is left out.", "r²SCAN+rVV10": {"clean_slab_over_the_whole_zone": {"highest_filled": -8.26, "lowest_empty": -5.97}, "free_adsorbate": {"highest_filled": -8.47, "lowest_empty": -1.39}, "with_the_adsorbate_on_the_mesh": {"highest_filled": -7.6, "lowest_empty": -5.27, "shares_of_those_on_the_adsorbate": [0.0, 0.01]}}, "HSE06": {"clean_slab_over_the_whole_zone": {"highest_filled": -9.12, "lowest_empty": -5.63}, "free_adsorbate": {"highest_filled": -9.15, "lowest_empty": -1.26}, "with_the_adsorbate_on_the_mesh": {"highest_filled": -8.51, "lowest_empty": -4.96, "shares_of_those_on_the_adsorbate": [0.0, 0.01]}}}, "runs_below": "They are those on the slab with its adsorbate, and any that ran out of memory. The references' had like inputs, and are left out with their warnings. The first steps were stopped after six on purpose, which the DFT code can call a failure.", "run_times": ["relaxations with a learned potential, and not DFT (149 atoms): 35 s on one shared H100.", "search for poses with the learned potential PET-MAD-S 1.6.0 and D3 (149 atoms): 1,144 s on 16 vCPUs (AMD EPYC).", "r²SCAN+rVV10 first steps from several poses in the DFT code, 4 runs (149 atoms): 148 to 304 s each on 8 vCPUs (AMD EPYC).", "r²SCAN+rVV10 relaxation, 3 runs (149 atoms): 76 to 93 s each on 8 vCPUs (AMD EPYC).", "r²SCAN+rVV10 forces at displaced structures, for vibrations, in the DFT code (149 atoms): 854 s on 8 vCPUs (AMD EPYC).", "r²SCAN+rVV10 single point, 3 runs (149 atoms): 108 to 158 s each on 8 vCPUs (AMD EPYC).", "rev-vdW-DF2 and RPBE single points, 2 runs (149 atoms): 44 to 116 s each on 8 vCPUs (AMD EPYC, Intel Xeon).", "HSE06 single point, 2 runs (149 atoms): 391 to 401 s each on 8 vCPUs (AMD EPYC).", "ωB97M-V single point, 2 runs (149 atoms): 1,407 to 2,265 s each on 8 vCPUs (AMD EPYC, Intel Xeon)."]}